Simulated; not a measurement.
{"formula": "Pt2AuBi4", "space_group": "Fd-3m", "property": "Mössbauer parameters", "of": {"nucleus": "197Au"}, "method": {"name": "r²SCAN+rVV10", "program": "dft", "known_error": "In our tests on ten salts, and no alloy, its splittings missed the measured ones by 0.4 mm/s on average, and by as much where they were small."}, "notes": ["The parameters are for atoms at rest. They are calculated with harder PAW data than usual. Velocities are for the γ ray of 77.3 keV.", "The line was fitted to shifts from −1.47 to +2.45 mm/s, so one outside that range may be further off.", "The values leave out spin–orbit coupling."], "structure": {"origin_choice": 2, "cell": {"a": 11.581}, "sites": [["Pt", "16c", 0, 0, 0], ["Au", "8b", 0.375, 0.375, 0.375], ["Bi", "32e", 0.2375, 0.2375, 0.2375]], "relaxed_in": "r²SCAN+rVV10", "starting_structure": "a calculated one from the Alexandria database"}, "values": {"sites": {"Au": {"isomer_shift_mm_per_s": null, "quadrupole_splitting_mm_per_s": 0}}}, "ground_state": {"method": "r²SCAN+rVV10", "program": "dft", "energy_above_hull_meV_per_atom": 102, "magnetic_order": "none"}, "notes_on_the_results": {"notes": ["At Au the isomer shift comes out as +2.88 mm/s.", "By Löwdin's projections, Au's d orbitals hold 9.71 electrons. These counts move charge from anions to cations, so they compare only between sites with like neighbours, and to about 0.03 electron.", "The isomer shift is against a source in Pt, from the density at the nucleus by a straight line that is fitted to the measured shifts of 12 sites. It misses those by nearly a fifth of their range, so the shift isn't given as a value."]}, "run_times": {"this_property": ["r²SCAN+rVV10 single point with electric field gradients (14 atoms, 8×8×8 k-mesh, 800 eV cutoff): 37 s on 16 vCPUs (Intel Xeon).", "r²SCAN+rVV10 single point with electric field gradients (14 atoms, 6×6×6 k-mesh, 800 eV cutoff): 2.3 min on 4 vCPUs (Intel Xeon).", "r²SCAN+rVV10 single point (14 atoms, 6×6×6 k-mesh): 79 s on 4 vCPUs (Intel Xeon).", "Together these used 24 vCPU-minutes."]}}